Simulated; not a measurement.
{"formula": "Pt7In3", "space_group": "C2/m", "property": "Bader charges", "method": {"name": "r²SCAN, with Bader's analysis of the density", "program": "our DFT code", "known_error": "In our tests on over 100 crystals, our DFT code's and VASP's mean charges of an element differed by 0.01 e in the median, and by about 0.3 e at most, in perchlorates, where our DFT code's match a calculation with all the electrons."}, "notes": ["Sites are numbered by element in the order of the structure's list, and are given only where an element's atoms differ by 0.05 e or more.", "A Bader charge is not an oxidation state: in a salt it's usually smaller, and in an alloy it also counts how the atoms share the space.", "Our own script averages the atoms' charges, and gives any maximum of the density on a bond between two like atoms of a non-metal or metalloid to those atoms.", "Electrons between the atoms, as in an electride, count as an atom's unless the density has a maximum there.", "The values leave out spin–orbit coupling."], "caution": "The crystal's structure or ground state is in some doubt; see the notes after the results.", "values": {"mean_charges_e": {"Pt": -0.46, "In": 1.07}, "charges_of_unlike_sites_e": {"Pt1": -0.41, "Pt2": -0.51, "Pt3": -0.49, "Pt4": -0.4, "In1": 1.12, "In2": 1.04}, "mean_basin_volumes_Å3": {"Pt": 17.9, "In": 13.3}}, "structure": {"cell": {"a": 14.574, "b": 4.07, "c": 5.725, "beta": 103.7}, "sites": [["Pt", "2a", 0, 0, 0], ["Pt", "4i", 0.201, 0, 0.6107], ["Pt", "4i", 0.3953, 0, 0.1828], ["Pt", "4i", 0.4025, 0, 0.6876], ["In", "2c", 0, 0, 0.5], ["In", "4i", 0.1945, 0, 0.1214]], "relaxed_in": "r²SCAN", "starting_structure": "a calculated one, made by putting other elements into a structure from the Materials Project or the Crystallography Open Database and relaxing it with the learned potential PET-OMat"}, "ground_state": {"method": "r²SCAN", "program": "our DFT code", "energy_above_hull_meV_per_atom": 38, "magnetic_order": "none"}, "notes_on_the_results": {"notes": ["The remaining notes are on the crystal's structure and ground state.", "Learned potentials relaxed some other structures of this formula and put them higher, and DFT didn't calculate them, so one may still be lower."]}, "run_times": {"this_property": ["Our DFT code, r²SCAN single point with Bader charges (10 atoms, 576 k-points): 16 s on 16 vCPUs (AMD EPYC)."]}}